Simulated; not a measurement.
{"formula": "CaScMgPt2", "space_group": "I-4m2", "property": "electric field gradients and quadrupole couplings", "method": {"name": "r²SCAN", "program": "dft", "known_error": "These runs use's own PAW data, which differ from the ground state's."}, "notes": ["The gradients are for atoms at rest. Vzz is the tensor's principal value of largest size. A coupling is the size of eQVzz/h, for the isotope's tabulated quadrupole moment Q (Stone, IAEA, INDC(NDS)-0833, 2021).", "Spin–orbit coupling is left out, which can move the gradients at and beside Pt. In our tests it moved some heavy elements' by next to nothing, and Bi's in Bi₂Se₃ by over half.", "We haven't compared a gradient at Pt with measurement, so the known error doesn't cover it."], "caution": "Some of these results are doubtful; see the notes after them.", "structure": {"cell": {"a": 4.26, "c": 11.773}, "sites": [["Ca", "2a", 0, 0, 0], ["Sc", "2c", 0, 0.5, 0.25], ["Mg", "2d", 0, 0.5, 0.75], ["Pt", "4e", 0, 0, 0.3886]], "relaxed_in": "r²SCAN", "starting_structure": "a calculated one from the Alexandria database"}, "values": {"sites": {"Ca": {"Vzz_1e21_V_per_m2": 2.16, "asymmetry": 0.0, "isotope": "43Ca", "quadrupole_coupling_size_MHz": 2.13, "highest_NQR_line_MHz": 0.457}, "Sc": {"Vzz_1e21_V_per_m2": 1.49, "asymmetry": 0.0, "isotope": "45Sc", "quadrupole_coupling_size_MHz": 7.94, "highest_NQR_line_MHz": 1.7}, "Mg": {"Vzz_1e21_V_per_m2": 0.4, "asymmetry": 0.0, "isotope": "25Mg", "quadrupole_coupling_size_MHz": 1.91, "highest_NQR_line_MHz": 0.572}, "Pt": {"Vzz_1e21_V_per_m2": -23.4, "asymmetry": 0.66, "Vzz_axis": "along c (towards a neighbouring Pt)"}}}, "ground_state": {"method": "r²SCAN", "program": "dft", "energy_above_hull_meV_per_atom": 75, "magnetic_order": "none"}, "notes_on_the_results": {"notes": ["By Löwdin's projections in the DFT code, Pt's d orbitals hold 9.21 electrons, and dxy + dx²−y² − (dxz + dyz)/2 − dz² is +0.09, with z along the axis of Vzz. These counts move charge from anions to cations, so they compare only between sites with like neighbours, and to about 0.03 electron. A positive imbalance makes Vzz more positive, but uneven p orbitals, which aren't counted, often outweigh it.", "The gradient at Pt is what is left of large parts that cancel.", "At Ca, Sc and Mg, a coarser mesh of k-points may change the gradient by up to a quarter, or by 0.04 × 10²¹ V/m² where it is small."]}, "run_times": {"this_property": ["r²SCAN single point with electric field gradients (5 atoms, 4,000 k-points): 2.1 min on 4 vCPUs (Intel Xeon).", "r²SCAN single point with electric field gradients on a coarser k-mesh as a check (5 atoms, 1,728 k-points): 49 s on 4 vCPUs (Intel Xeon).", "r²SCAN single point (5 atoms, 864 k-points): 21 s on 4 vCPUs (Intel Xeon).", "Together these used 13 vCPU-minutes."]}}